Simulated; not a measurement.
{"material": "amorphous SiO₂/largely crystalline HfO₂ with an oxide layer of 50% Ce and 50% Ge", "family": "dipole layers between amorphous silica and largely crystalline hafnia", "design": {"dopant": "Ge", "codopant": "Ce", "share": 50}, "added_cations_1e14_per_cm2": {"Ce": 3.63, "Ge": 3.63}, "method": "Learned potentials made this structure. NEP89 quenched the two films, and PET-MAD relaxed them, and then, with every mass set to 25 u, melted the middle of the stack at 5000 K, held it at 3200 K for 4.5 ps, cooled it to 1400 K in 9 ps and then to 100 K, and relaxed it. r²SCAN at 500 eV (PAW, Γ point, dipole correction) then relaxed it for up to 12 steps, towards 0.12 eV/Å. Atoms tagged 0 stayed where the potentials put them, and those tagged 2 moved as one body. The undoped stacks' and crystalline oxides' values were calculated beforehand in the DFT code, with the same PAW files. A threshold shift is the vacuum step of a blank, which is the same stack with a layer of HfO₂, less this stack's.", "check_against_measurements": "This method missed its check: for six elements, differences between mean shifts were 0.32 V off, where 0.25 was allowed and predicting no change gives 0.44. That supports a large change's direction, and not its size. The other quantities are unchecked. No measured shift was compared for Ce. No measured shift was compared for Ge.", "limits": "There is no silicon channel, gate metal or fixed charge, and the layer was put at the interface by hand. The potentials have no explicit long-range electrostatics. PET-MAD's energies favour large dipoles more than r²SCAN's do, so it probably exaggerates differences between layers. The slab's free faces can set its gap. The melt's height is fixed by an assumed volume for each oxide, which the added thickness mostly repeats.", "note": "This is one small glass. Its step scatters from glass to glass by 0.6 to 1.2 V, depending on the layer, so only the mean of many is a prediction. A state's shares are as the DFT code divides it among the atoms, and another division would give other shares.", "zero_of_the_shifts": "The blank only adds HfO₂ to HfO₂, which should shift nothing, yet its vacuum step lies 0.26 ± 0.05 V from that of the stack with no layer, for an unknown cause. So the zero of these shifts is unsure by about that much, and those from the blank were mostly more negative than the measured ones.", "threshold_shift_of_all_cells_V": {"mean": -0.392, "standard_error": 0.061, "cells": 122, "mean_from_the_stack_with_no_layer": -0.126}, "r2SCAN": {"vacuum_step_hafnia_less_silica_eV": -0.506, "slab_gap_eV": 1.363, "highest_filled_state_shares": {"O": 0.89, "Si": 0.0, "Hf": 0.04, "Ce": 0.07, "Ge": 0.0}, "lowest_empty_state_shares": {"O": 0.04, "Si": 0.0, "Hf": 0.0, "Ce": 0.96, "Ge": 0.0}, "threshold_shift_V": 0.052, "largest_force_left_eV_per_angstrom": 0.099, "dopants": {"Ce": {"effective_coordination_number": 4.78, "oxygen_bond_angstrom": 2.219, "share_of_its_oxygens_on_Si": 0.21, "share_of_its_oxygens_on_Hf": 0.79}, "Ge": {"effective_coordination_number": 4.16, "oxygen_bond_angstrom": 1.77, "share_of_its_oxygens_on_Si": 0.19, "share_of_its_oxygens_on_Hf": 0.69}}, "Si_O_Si_bridges": 44, "oxygens_on_one_Si": 8, "O_O_bonds": 0}, "structure_from_the_learned_potentials": {"cell_angstrom": [10.5, 10.5, 30.0], "elements": "O O Si Si Si O O O Si O O Si O O Si O Si O Si Si O O O O O Si O Si O O O O Si O Si Si O O Si O O O O Si O O O O O O Si O O Si O O O O O O Si O Si O Si Si O O O Si Si O O O O O O O Hf O O Hf O Hf O Hf Hf O Hf O Hf Hf O O Hf O O O Hf O O O O O O Hf O O Hf O O Hf O O Hf O Hf O Hf O Hf Hf Hf O Hf O Hf O O O Hf O O O O O O O O O Hf O O Hf O O O O Ce O O O O O O O Ge O Ce Ge Ge O O Ce O O Ge Ce", "tags": "111000111001100110111010000111100000001000100111101011110011111010111000221111211121221112211211222122211221112111112111122122111212121122111112111111111111111111111111", "positions_angstrom": [[4.94, 10.461, 11.339], [9.904, 0.278, 10.958], [0.575, 6.092, 11.255], [5.177, 0.056, 7.136], [10.236, 8.836, 7.521], [8.065, 0.122, 8.835], [6.618, 4.582, 15.023], [2.042, 0.335, 10.918], [7.704, 2.255, 11.663], [1.141, 4.42, 7.915], [4.697, 5.555, 5.955], [0.177, 3.01, 11.35], [9.087, 2.863, 10.986], [2.021, 5.082, 5.55], [1.091, 3.98, 6.349], [1.516, 7.718, 14.502], [4.495, 9.939, 12.813], [6.965, 6.523, 7.098], [9.022, 9.907, 9.943], [4.788, 5.079, 9.688], [1.027, 6.213, 9.703], [5.476, 10.496, 8.698], [8.014, 6.745, 9.476], [4.266, 1.364, 6.736], [8.49, 2.088, 7.106], [3.159, 6.142, 6.081], [2.283, 10.496, 5.765], [5.291, 0.92, 10.092], [0.56, 1.877, 12.508], [1.241, 2.653, 10.145], [4.9, 6.638, 10.295], [9.384, 10.019, 6.726], [2.674, 8.983, 6.279], [4.204, 9.258, 6.856], [2.622, 1.268, 6.749], [8.585, 3.684, 6.762], [8.774, 4.814, 7.942], [2.877, 6.382, 7.668], [2.373, 1.516, 9.826], [6.706, 0.15, 6.529], [2.934, 7.616, 5.397], [1.292, 8.655, 7.11], [3.322, 8.838, 12.679], [8.154, 0.487, 7.257], [1.854, 2.555, 6.17], [8.152, 8.901, 10.873], [3.219, 4.698, 9.583], [7.928, 0.9, 12.511], [5.574, 4.508, 11.019], [9.471, 7.399, 7.329], [7.294, 3.192, 14.466], [7.084, 4.106, 6.171], [7.079, 6.69, 11.915], [0.724, 0.372, 11.867], [6.571, 1.878, 10.515], [4.832, 6.12, 13.065], [10.009, 3.853, 5.916], [5.543, 4.683, 8.319], [9.361, 0.272, 15.49], [1.649, 7.004, 12.029], [8.228, 7.284, 10.968], [5.71, 3.389, 19.814], [1.906, 8.231, 13.018], [2.164, 1.002, 8.308], [5.626, 6.045, 11.665], [2.068, 5.464, 8.731], [6.515, 1.82, 14.883], [3.958, 1.883, 9.928], [7.356, 3.357, 12.848], [8.352, 6.4, 7.961], [6.032, 5.204, 6.845], [10.206, 9.215, 9.102], [9.38, 3.402, 22.959], [1.874, 10.263, 22.34], [7.546, 4.051, 18.023], [7.761, 4.346, 21.026], [8.702, 3.072, 15.292], [2.812, 8.372, 20.764], [3.316, 8.663, 22.788], [5.749, 9.083, 13.355], [1.947, 3.262, 18.59], [10.493, 9.026, 15.066], [9.958, 8.746, 24.603], [5.926, 3.874, 21.818], [1.904, 1.668, 24.265], [3.085, 1.626, 22.602], [4.482, 1.96, 15.334], [4.827, 5.75, 21.63], [5.786, 5.11, 17.432], [4.134, 3.445, 22.754], [8.691, 1.484, 22.754], [1.666, 10.194, 20.293], [0.081, 8.903, 20.287], [6.815, 4.819, 23.499], [5.943, 10.42, 21.586], [4.883, 0.738, 17.026], [9.77, 7.096, 22.717], [7.217, 7.81, 24.53], [5.942, 6.683, 23.578], [8.436, 1.396, 17.924], [9.885, 10.238, 22.463], [1.509, 3.618, 22.465], [1.985, 8.714, 24.418], [6.753, 2.055, 22.087], [4.246, 3.573, 14.195], [0.631, 6.989, 24.178], [1.728, 6.878, 22.48], [6.883, 0.712, 19.705], [8.915, 10.34, 19.588], [5.926, 6.338, 19.16], [1.897, 5.094, 24.488], [1.614, 0.678, 17.312], [3.854, 5.293, 18.26], [9.756, 3.631, 19.262], [7.78, 2.742, 19.612], [4.389, 1.166, 20.795], [8.724, 5.306, 22.719], [7.664, 6.331, 17.057], [0.989, 3.661, 20.421], [4.745, 6.113, 15.888], [0.672, 6.973, 20.605], [3.028, 5.239, 22.779], [0.516, 3.451, 24.159], [7.956, 9.18, 21.038], [8.387, 8.606, 23.125], [9.9, 1.486, 24.446], [7.286, 7.477, 20.116], [10.372, 5.209, 21.226], [8.889, 8.6, 13.971], [7.384, 10.4, 23.122], [3.884, 6.627, 19.74], [9.921, 5.277, 24.5], [5.569, 8.831, 19.957], [5.401, 8.454, 22.341], [7.434, 6.883, 22.067], [1.829, 1.765, 20.82], [3.946, 6.83, 23.84], [4.312, 0.087, 23.026], [6.827, 8.953, 16.12], [0.3, 0.341, 18.801], [9.172, 5.233, 18.141], [9.126, 1.542, 20.732], [7.857, 8.815, 18.482], [0.692, 10.336, 24.052], [9.792, 7.995, 16.612], [2.468, 5.231, 20.686], [2.934, 0.113, 18.724], [9.651, 6.786, 11.509], [7.428, 10.051, 14.067], [0.332, 2.257, 16.636], [2.72, 2.164, 16.442], [0.506, 4.547, 11.76], [0.858, 9.602, 12.929], [9.114, 6.689, 19.529], [4.118, 0.602, 13.884], [5.09, 3.277, 17.032], [4.973, 5.106, 14.471], [2.438, 4.757, 15.899], [5.387, 9.528, 17.998], [8.072, 8.013, 16.875], [1.501, 3.656, 16.883], [1.65, 6.803, 18.857], [1.579, 9.724, 16.129], [4.158, 2.265, 18.847], [3.887, 7.895, 17.956], [0.281, 5.001, 17.051], [9.151, 1.775, 16.382], [2.488, 6.651, 16.798]]}, "structure_after_r2SCAN": {"cell_angstrom": [10.5, 10.5, 30.0], "elements": "O O Si Si Si O O O Si O O Si O O Si O Si O Si Si O O O O O Si O Si O O O O Si O Si Si O O Si O O O O Si O O O O O O Si O O Si O O O O O O Si O Si O Si Si O O O Si Si O O O O O O O Hf O O Hf O Hf O Hf Hf O Hf O Hf Hf O O Hf O O O Hf O O O O O O Hf O O Hf O O Hf O O Hf O Hf O Hf O Hf Hf Hf O Hf O Hf O O O Hf O O O O O O O O O Hf O O Hf O O O O Ce O O O O O O O Ge O Ce Ge Ge O O Ce O O Ge Ce", "tags": "111000111001100110111010000111100000001000100111101011110011111010111000221111211121221112211211222122211221112111112111122122111212121122111112111111111111111111111111", "positions_angstrom": [[4.947, 10.496, 11.313], [9.908, 0.303, 10.935], [0.588, 6.123, 11.254], [5.177, 0.056, 7.136], [10.236, 8.836, 7.521], [8.065, 0.122, 8.835], [6.636, 4.727, 14.904], [2.055, 0.365, 10.9], [7.715, 2.317, 11.599], [1.141, 4.42, 7.915], [4.697, 5.555, 5.955], [0.196, 3.047, 11.324], [9.114, 2.902, 10.929], [2.021, 5.082, 5.55], [1.091, 3.98, 6.349], [1.5, 7.796, 14.494], [4.535, 9.963, 12.788], [6.965, 6.523, 7.098], [9.025, 9.915, 9.939], [4.785, 5.097, 9.679], [1.036, 6.229, 9.7], [5.476, 10.496, 8.698], [8.023, 6.742, 9.475], [4.266, 1.364, 6.736], [8.49, 2.088, 7.106], [3.159, 6.142, 6.081], [2.283, 10.496, 5.765], [5.302, 0.952, 10.068], [0.568, 1.91, 12.482], [1.261, 2.683, 10.126], [4.905, 6.668, 10.244], [9.384, 10.019, 6.726], [2.674, 8.983, 6.279], [4.204, 9.258, 6.856], [2.622, 1.268, 6.749], [8.585, 3.684, 6.762], [8.774, 4.814, 7.942], [2.877, 6.382, 7.668], [2.39, 1.542, 9.813], [6.706, 0.15, 6.529], [2.934, 7.616, 5.397], [1.292, 8.655, 7.11], [3.325, 8.899, 12.698], [8.154, 0.487, 7.257], [1.854, 2.555, 6.17], [8.158, 8.908, 10.858], [3.218, 4.704, 9.583], [7.92, 0.973, 12.452], [5.562, 4.546, 11.016], [9.471, 7.399, 7.329], [7.319, 3.333, 14.379], [7.084, 4.106, 6.171], [7.078, 6.704, 11.9], [0.729, 0.411, 11.832], [6.575, 1.931, 10.457], [4.782, 6.208, 13.0], [10.009, 3.853, 5.916], [5.543, 4.683, 8.319], [9.377, 0.414, 15.449], [1.658, 7.045, 12.027], [8.236, 7.296, 10.963], [5.697, 3.612, 19.728], [1.909, 8.279, 13.01], [2.164, 1.002, 8.308], [5.616, 6.096, 11.627], [2.068, 5.464, 8.731], [6.541, 1.976, 14.841], [3.971, 1.915, 9.897], [7.38, 3.443, 12.76], [8.352, 6.4, 7.961], [6.032, 5.204, 6.845], [10.206, 9.215, 9.102], [9.397, 3.623, 22.877], [1.891, 10.483, 22.259], [7.556, 4.213, 17.946], [7.765, 4.578, 20.934], [8.734, 3.223, 15.193], [2.847, 8.603, 20.674], [3.334, 8.884, 22.707], [5.798, 9.104, 13.29], [1.974, 3.464, 18.509], [10.48, 9.165, 15.008], [9.976, 8.967, 24.522], [5.941, 4.107, 21.742], [1.922, 1.888, 24.184], [3.103, 1.847, 22.521], [4.501, 2.078, 15.275], [4.849, 5.975, 21.548], [5.8, 5.286, 17.397], [4.151, 3.665, 22.673], [8.708, 1.704, 22.673], [1.69, 10.398, 20.214], [0.097, 9.113, 20.231], [6.832, 5.039, 23.418], [5.968, 10.629, 21.509], [4.923, 0.925, 16.978], [9.788, 7.317, 22.636], [7.234, 8.03, 24.448], [5.959, 6.903, 23.497], [8.442, 1.569, 17.855], [9.902, 10.458, 22.382], [1.527, 3.839, 22.384], [2.003, 8.935, 24.337], [6.782, 2.277, 21.946], [4.256, 3.686, 14.15], [0.648, 7.21, 24.097], [1.745, 7.099, 22.398], [6.876, 0.901, 19.623], [8.928, 10.539, 19.509], [5.948, 6.553, 19.073], [1.914, 5.314, 24.406], [1.607, 0.819, 17.213], [3.867, 5.486, 18.204], [9.764, 3.824, 19.195], [7.774, 2.935, 19.556], [4.388, 1.36, 20.7], [8.742, 5.527, 22.638], [7.659, 6.49, 16.98], [1.003, 3.872, 20.345], [4.761, 6.248, 15.827], [0.662, 7.176, 20.531], [3.045, 5.46, 22.698], [0.534, 3.672, 24.078], [7.954, 9.383, 20.956], [8.404, 8.826, 23.044], [9.918, 1.706, 24.365], [7.32, 7.66, 20.048], [10.393, 5.416, 21.157], [8.879, 8.757, 13.934], [7.401, 10.62, 23.041], [3.899, 6.846, 19.667], [9.938, 5.497, 24.418], [5.588, 8.988, 19.884], [5.418, 8.675, 22.26], [7.45, 7.101, 21.995], [1.847, 1.982, 20.731], [3.964, 7.05, 23.759], [4.33, 0.307, 22.945], [6.813, 9.097, 16.078], [0.307, 0.506, 18.704], [9.184, 5.402, 18.066], [9.135, 1.733, 20.652], [7.88, 8.996, 18.416], [0.71, 10.556, 23.971], [9.79, 8.139, 16.552], [2.491, 5.437, 20.603], [2.94, 0.317, 18.628], [9.661, 6.806, 11.508], [7.39, 10.19, 14.062], [0.344, 2.418, 16.555], [2.734, 2.303, 16.366], [0.529, 4.577, 11.754], [0.866, 9.647, 12.893], [9.138, 6.871, 19.446], [4.228, 0.644, 13.869], [5.078, 3.452, 16.964], [4.971, 5.226, 14.421], [2.434, 4.916, 15.796], [5.401, 9.696, 17.945], [8.074, 8.171, 16.826], [1.511, 3.813, 16.798], [1.658, 7.0, 18.788], [1.596, 9.849, 16.052], [4.145, 2.476, 18.762], [3.898, 8.085, 17.874], [0.31, 5.168, 17.004], [9.159, 1.942, 16.312], [2.491, 6.807, 16.73]]}, "run_times": ["melt and quench of 2 cells with the learned potential PET-MAD, 64 runs (168 atoms): 2,917 to 5,629 s each on 4 vCPUs (AMD EPYC, Intel Xeon).", "r²SCAN relaxation, 128 runs (168 atoms): 474 to 12,619 s each on 16 vCPUs (AMD EPYC, Intel Xeon).", "HSE06 single point, 4 runs (168 atoms): 518 to 1,249 s each on 16 vCPUs (AMD EPYC, Intel Xeon)."]}